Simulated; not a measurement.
{"formula": "ZnSbF7", "space_group": "Imma", "property": "spin–orbit splittings at the band edges", "method": {"name": "r²SCAN with spin–orbit coupling", "program": "dft", "known_error": "In our tests on 11 semiconductors with no atom heavier than tellurium, r²SCAN's split-off energies were typically 5% under the measured ones (in Carrier and Wei, arXiv:cond-mat/0403409), while its gaps are usually too narrow, and its spin splittings have had only one test against measurement (Sakano et al., arXiv:1205.3005)."}, "notes": ["The bands, and so the gap, were made self-consistent with spin–orbit coupling, with no atom moved.", "The crystal has an inversion, which with time reversal keeps every level twofold, so no band's spins are split.", "The remaining notes are on the crystal's structure and ground state.", "The gap of a halide in r²SCAN is typically 25 to 35% too narrow, by our tests."], "values": {"r²SCAN_gap_without_the_coupling_eV": 4.05, "r²SCAN_gap_with_the_coupling_eV": 4.05, "valence_top_at": "Γ", "conduction_bottom_at": "Γ", "valence_spin_splitting_meV": 0, "valence_spin_splitting_coefficient_α_eV_Å": 0, "conduction_spin_splitting_meV": 0, "conduction_spin_splitting_coefficient_α_eV_Å": 0}, "structure": {"cell": {"a": 7.205, "b": 11.251, "c": 7.011}, "sites": [["Zn", "4c", 0.25, 0.25, 0.25], ["Sb", "4a", 0, 0, 0], ["F", "4e", 0, 0.25, 0.3286], ["F", "8h", 0, 0.0364, 0.7412], ["F", "16j", 0.1875, 0.118, 0.0432]], "relaxed_in": "r²SCAN", "starting_structure": "a guess, made by putting other elements into another crystal's structure, and relaxing or resizing it with learned potentials"}, "ground_state": {"method": "r²SCAN", "program": "dft", "energy_above_hull_meV_per_atom": 3, "magnetic_order": "none"}, "notes_on_the_results": {"notes": ["Without the coupling, neither edge is a threefold level that lies clear of the other bands, so no split-off energy is given."]}, "run_times": {"this_property": ["r²SCAN+SOC single point with band energies (18 atoms, 32 k-points, with a search for the band edges over many further k-points): 14 s on 16 vCPUs (AMD EPYC)."]}}